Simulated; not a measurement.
{"formula": "Rb3SrCr2Cl9", "space_group": "P-3m1", "property": "magnetic ground state among collinear orders", "method": {"name": "r²SCAN+U+rVV10 (U = 1 eV on Cr)", "program": "dft", "known_error": "On oxides and halides with a U in our tests, it told rightly whether a magnet has a net moment or is an antiferromagnet in 158 of 184, missed measured ordered moments by 0.3 μB on average, and gave an order to 10 of 11 that really have none. Its competing phases and elements may have used any of our builds. Put on one zero, their energies agreed within 0.13 meV per atom in nine of ten, but about one magnetic run in fifty ended in another state."}, "notes": ["The moments are spins alone, and a site's is that within a sphere whose radius is about 0.4 of its atom's shortest bond.", "The polarisation is averaged over about 0.1 eV."], "caution": "Some of these results are doubtful; see the notes after them.", "values": {"magnetic_order": "ferromagnetic", "kind_of_order_is_decided_in_this_method": false, "net_moment_μB_per_formula_unit": 8.0, "magnetisation_T": 0.23, "site_moments_μB": {"Cr": 3.54}, "spin_polarisation_at_fermi_level_percent": 100, "whole_band_gap_of_the_insulating_spin_eV": 5.67, "list_of_orders": [{"order": "parallel spins", "energy_meV_per_magnetic_atom": 0}, {"order": "spins opposed in none of the Cr–Cr pairs at 4.99 Å and all at 7.59 Å", "energy_meV_per_magnetic_atom": 1.6}, {"order": "spins opposed in 1/6 of the Cr–Cr pairs at 4.99 Å and 1/3 at 7.59 Å", "energy_meV_per_magnetic_atom": 37}, {"order": "spins opposed in 1/3 of the Cr–Cr pairs at 4.99 Å and 2/3 at 7.59 Å", "energy_meV_per_magnetic_atom": 57}, {"order": "spins opposed in all of the Cr–Cr pairs at 4.99 Å and none at 7.59 Å", "energy_meV_per_magnetic_atom": 337}]}, "structure": {"cell": {"a": 7.241, "c": 9.064}, "sites": [["Rb", "1a", 0, 0, 0], ["Rb", "2d", "1/3", "2/3", 0.3141], ["Sr", "1b", 0, 0, 0.5], ["Cr", "2d", "1/3", "2/3", 0.8494], ["Cl", "3e", 0.5, 0, 0], ["Cl", "6i", 0.175, 0.825, 0.6882]], "relaxed_in": "r²SCAN+U+rVV10 (U = 1 eV on Cr)", "starting_structure": "a calculated one from the Alexandria database"}, "ground_state": {"method": "r²SCAN+U+rVV10", "program": "dft", "energy_above_hull_meV_per_atom": 54}, "notes_on_the_results": {"notes": ["By their coarse meshes of k-points, the list's energies can be several meV off.", "The magnetic order is undecided, since the lowest states are too close to rank with confidence. One of them has opposed spins and no net moment, and the values are for another. The pairs that Cl bridges at over 140° are Cr–Cl–Cr at 4.99 Å (180°).", "This is the lowest state found from nine collinear starts. The list's distances and energies, per Cr, are from rougher runs with fewer k-points, on the structure relaxed from parallel spins. With the full k-points, and relaxed only where that promised a gain, the best other state lies 1.8 meV per Cr higher. The list leaves out further states, from +59 up.", "The Cr ions lie on a symmetry axis and, by a rough count from the net moment, may have their d level partly filled, and no run started from a Jahn–Teller distortion that alternates from ion to ion. So r²SCAN+U+rVV10 could have missed a gap that needs such a distortion, or an order of the orbitals or charges.", "The electrons with a U may settle in several states, and this is the lowest that a search found in this cell.", "It is a half-metal, with its gap in the minority spin.", "The crystal comes out as a metal with its U, which suits insulators: a U favours moments, and an order of charges or orbitals that would open a gap can be missed."]}}